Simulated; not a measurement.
{"formula": "Mn3Ta2O8", "space_group": "I4_1/a", "property": "refractive index and optical absorption", "method": {"name": "r²SCAN+U by independent particles, moved to HSE06's gap, without excitons, local fields, phonons or spin–orbit coupling", "program": "dft", "known_error": "We have no test on magnets, and in our tests on 54 other crystals with direct gaps over 1.2 eV, it missed the refractive index measured below the gap by 3% on average."}, "notes": ["In a magnet one shift for all transitions is crude, and those within an ion's own shell, which colour many such crystals, are missing.", "The onsets share the error of HSE06's gap. In our tests on 44 magnetic insulators of 3d metals, HSE06 missed the measured gap, mostly an edge of absorption, by 0.7 eV on average, and was usually too wide.", "Coordinates of k are in the reciprocal axes of the conventional cell.", "The remaining notes are on the crystal's structure and ground state.", "A real form can lie above another if it is made at high pressure or temperature. DFT can also misrank two forms, as r²SCAN puts rutile above anatase, and hcp Co above bcc.", "In our tests on oxides of divalent Mn or Ni, the gap in r²SCAN with a U was mostly too narrow, by up to 1.8 eV.", "r²SCAN+U can choose the wrong magnetic order, or give one to a crystal that really has none."], "caution": "The crystal's structure or ground state is in some doubt; see the notes after the results.", "structure": {"origin_choice": 2, "cell": {"a": 11.274, "c": 9.83}, "sites": [["Mn", "4a", 0, 0.25, 0.125], ["Mn", "4b", 0, 0.25, 0.625], ["Mn", "16f", 0.1156, 0.0443, 0.4065], ["Ta", "16f", 0.0762, 0.0549, 0.8705], ["O", "16f", 0.0374, 0.3968, 0.0194], ["O", "16f", 0.0504, 0.3785, 0.466], ["O", "16f", 0.062, 0.4472, 0.7534], ["O", "16f", 0.1777, 0.4609, 0.2454]], "relaxed_in": "r²SCAN+U (U = 1.7 eV on Mn)", "starting_structure": "a measured one from the Crystallography Open Database"}, "values": {"refractive_index_at_long_wavelengths": 2.11, "electronic_permittivity": 4.44, "refractive_index_at_589_nm": 2.17, "refractive_index_at_589_nm_by_polarisation": {"across c": 2.16, "along c": 2.18}, "birefringence_at_long_wavelengths": 0.014, "birefringence_at_589_nm": 0.014, "abbe_number": 24, "onset_of_direct_absorption_at_1_per_μm_eV": 3.88, "onset_above_band_gap_eV": 0.03, "onset_of_direct_absorption_at_10_per_μm_eV": 4.32, "direct_absorption_at_589_nm_per_μm": 0, "efficiency_of_an_ideal_solar_cell_0.5_μm_thick_by_direct_absorption_percent": 0.1}, "ground_state": {"method": "r²SCAN+U", "program": "dft", "energy_above_hull_meV_per_atom": 24, "magnetic_order": "antiferromagnetic"}, "notes_on_the_results": {"notes": ["Every transition is moved up by 0.95 eV, which makes the least direct gap 3.88 eV, as in HSE06. The band gap in HSE06 is 3.85 eV, and without phonons nothing is absorbed between the two.", "The transition across r²SCAN+U's least direct gap, at the zone-boundary point k = (0.5, 0.5, 0), is forbidden or nearly so: its Kane energy 2|p|²/m is under 0.01 eV. The first transition at that point whose mean Kane energy is 1 eV or more lies 2.20 eV higher.", "Some polarisation reaches 1 per μm at 3.88 eV, and at 4.03 eV all of them do, a spread of 0.16 eV. By axis, it is first reached at 4.03 eV across c and 3.88 eV along c. In between, the strongest absorption falls back to 0.81 per μm, at 3.98 eV.", "Up to 11 eV, the mean ε₂, smoothed by 0.1 eV, has peaks of 5.1 at 6.7 eV and 4.7 at 8.4 eV.", "The remaining notes are on the crystal's structure and ground state.", "Another structure of this formula, one built by analogy with a form of Zn₂MnTa₂O₈, in space group C2/c, lies 19 meV per atom below the crystal."]}, "run_times": {"this_property": ["HSE06 single point with band energies (52 atoms, 16 k-points, bands at 2 k-points, spin-polarised): 3.0 min on 32 vCPUs (AMD EPYC).", "r²SCAN+U single point with independent-particle optics, 2 runs (52 atoms, 4×4×4 k-mesh, spin-polarised): 5.7 min (1 k-point for the optics, 177 empty bands) and 66 min (241 empty bands, k·p interpolation between the k-points) on 16 vCPUs.", "Together these used 21 vCPU-hours."]}}